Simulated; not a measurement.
{"formula": "CsCu2I3", "space_group": "Cmcm", "property": "electronic permittivity and Born charges", "method": {"name": "HSE06 perturbation theory, with the ions held, on the structure from r²SCAN+rVV10", "program": "dft", "known_error": "In our tests of HSE06 on 19 crystals without moments, the electronic permittivity was typically 2% from the measured one, and at worst 35% too low."}, "notes": ["Those differ slightly, which adds to the error of any difference between the runs, and can by itself fail a check.", "The indices and the reflectance, at normal incidence, hold well below the gap and above the vibrations, and the polarisability is by Clausius and Mossotti's relation. A single permittivity is a mean over directions, and the single index and the reflectance follow from the mean electronic permittivity. The principal indices are listed lowest first, and the birefringence is their spread.", "Tensors have x along a and y in the plane of a and b, and a Born tensor is that of the atom at its site's listed position, with a row for each direction of the field. An element's sites are numbered in the structure's order.", "The values leave out spin–orbit coupling.", "The remaining notes are on the crystal's structure and ground state.", "r²SCAN binds monovalent Cu in halides too weakly against divalent Cu and the metal, by 0.3 to 0.5 eV for each Cu atom in our tests against measurement. So it makes the real CuCl, CuBr and CuI unstable, and halides with less Cu too stable.", "r²SCAN+rVV10 puts Cu's and Ag's filled d levels too high, so such a compound's gap is typically 1 to 2 eV too narrow, and can close."], "caution": "Some of these results are doubtful; see the notes after them.", "values": {"electronic_permittivity": 4.0, "refractive_index": 2.0, "principal_refractive_indices": [1.976, 1.981, 2.042], "birefringence": 0.066, "reflectance_below_the_gap": 0.111, "electronic_polarisability_Å3_per_formula_unit": 24.3, "electronic_permittivity_tensor": [[3.93, 0, 0], [0, 3.9, 0], [0, 0, 4.17]], "born_charges_e": [{"site": "Cs", "mean": 1.45, "tensor": [[1.49, 0, 0], [0, 1.42, 0], [0, 0, 1.46]]}, {"site": "Cu", "mean": 0.93, "tensor": [[0.82, 0, 0], [0, 0.81, -0.1], [0, -0.01, 1.16]]}, {"site": "I1", "mean": -0.98, "tensor": [[-0.75, 0, 0], [0, -0.97, 0], [0, 0, -1.22]]}, {"site": "I2", "mean": -1.17, "tensor": [[-1.19, -0.26, 0], [-0.29, -1.04, 0], [0, 0, -1.28]]}]}, "structure": {"cell": {"a": 10.077, "b": 13.066, "c": 6.178}, "sites": [["Cs", "4c", 0, 0.1625, 0.25], ["Cu", "8e", 0.3709, 0, 0], ["I", "4c", 0, 0.63, 0.25], ["I", "8g", 0.2219, 0.8846, 0.25]], "relaxed_in": "r²SCAN+rVV10", "starting_structure": "a measured one from the Crystallography Open Database"}, "ground_state": {"method": "r²SCAN+rVV10", "program": "dft", "energy_above_hull_meV_per_atom": 6, "magnetic_order": "none"}, "notes_on_the_results": {"notes": ["The field's k-mesh was a little too coarse. So HSE06's response is corrected by two thirds of the change that r²SCAN shows from that mesh to a converged one, since HSE06's electronic permittivity changed by about that share in our tests. Uncorrected, the mean electronic permittivity is 3.95.", "The structure's stability wasn't tested in HSE06. In r²SCAN+rVV10 a vibration at Γ is imaginary, at 34i cm⁻¹."]}, "run_times": {"this_property": ["HSE06 single point (12 atoms, 16 k-points): 19 s on 16 vCPUs (AMD EPYC).", "HSE06 DFPT permittivity and Born charges with their ground state (12 atoms, 16 k-points): 18 min on 32 vCPUs (AMD EPYC).", "r²SCAN DFPT permittivity and Born charges with their ground state (12 atoms, 16 k-points): 1.7 min on 16 vCPUs (AMD EPYC).", "r²SCAN DFPT permittivity and Born charges with their ground state (12 atoms, 48 k-points, further k-points of its own for the field's response): 24 s on 16 vCPUs (AMD EPYC).", "Together these used 10 vCPU-hours."]}}